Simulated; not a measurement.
{"formula": "Rb2PaNp3O12", "space_group": "P-1", "property": "electric field gradients and quadrupole couplings", "method": {"name": "r²SCAN+U (U = 1 eV on Np)", "program": "dft", "known_error": "In our tests on 74 crystals, none a known magnet or with a U, 83 quadrupole couplings lay typically 10% from the measured ones, but small ones can be far off, and in four salts with nearly degenerate d orbitals Fe's Mössbauer splittings were mostly 1.6 to 3 times too large."}, "notes": ["The gradients are for atoms at rest. Vzz is the tensor's principal value of largest size. A coupling is the size of eQVzz/h, for the isotope's tabulated quadrupole moment Q (Stone, IAEA, INDC(NDS)-0833, 2021). A site's number counts its element's sites in the structure's order.", "Spin–orbit coupling is left out, which can move the gradients at and beside Pa and Np. In our tests it moved some heavy elements' by next to nothing, and Bi's in Bi₂Se₃ by over half.", "The gradients are those of the magnetic state, whose order, uneven filling of the orbitals or slight distortion can give a site a gradient or an asymmetry that the structure's symmetry forbids. Where it makes a site's atoms differ, the largest is given. An NQR line leaves out the hyperfine field of that order, which would split it.", "The remaining notes are on the crystal's structure and ground state.", "The crystal's structure is within 0.1 Å of space group C2/m.", "Few compounds of Pa have been made, so a missing competing phase is likelier than usual.", "The ground state's moments on neptunium are the spins alone, without the orbital moments that spin–orbit coupling brings. The real moments on neptunium, and their order, may be quite different, or they may vanish.", "With spin–orbit coupling a gap in r²SCAN+U is usually too narrow, so it needn't be nearer the real one than the gap without.", "r²SCAN+U can choose the wrong magnetic order, or give one to a crystal that really has none.", "With a U, an order of the f orbitals can distort a crystal far more than it really does."], "caution": "Some of these results are doubtful; see the notes after them.", "structure": {"cell": {"a": 7.905, "b": 7.934, "c": 7.937, "alpha": 119.85, "beta": 119.65, "gamma": 90.18}, "sites": [["Rb", "2i", 0.3209, 0.6524, 0.3055], ["Pa", "1a", 0, 0, 0], ["Np", "1b", 0, 0, 0.5], ["Np", "1d", 0.5, 0, 0], ["Np", "1g", 0, 0.5, 0.5], ["O", "2i", 0.0486, 0.3105, 0.6215], ["O", "2i", 0.063, 0.3141, 0.2447], ["O", "2i", 0.0674, 0.9333, 0.2488], ["O", "2i", 0.2935, 0.0624, 0.7311], ["O", "2i", 0.2929, 0.6669, 0.7267], ["O", "2i", 0.3445, 0.0727, 0.1404]], "relaxed_in": "r²SCAN+U (U = 1 eV on Np)", "starting_structure": "a calculated one from the Alexandria database"}, "values": {"sites": {"Rb": {"Vzz_1e21_V_per_m2": 1.15, "asymmetry": 0.09, "Vzz_axis": "towards a neighbouring O", "isotope": "87Rb", "quadrupole_coupling_size_MHz": 3.72, "highest_NQR_line_MHz": 1.86}, "Pa": {"Vzz_1e21_V_per_m2": null}, "Np1": {"Vzz_1e21_V_per_m2": null}, "Np2": {"Vzz_1e21_V_per_m2": null}, "Np3": {"Vzz_1e21_V_per_m2": null}, "O1": {"Vzz_1e21_V_per_m2": 3.85, "asymmetry": 0.84, "isotope": "17O", "quadrupole_coupling_size_MHz": 2.38, "highest_NQR_line_MHz": 0.646}, "O2": {"Vzz_1e21_V_per_m2": 2.18, "asymmetry": 0.38, "isotope": "17O", "quadrupole_coupling_size_MHz": 1.35, "highest_NQR_line_MHz": 0.394}, "O3": {"Vzz_1e21_V_per_m2": 2.21, "asymmetry": 0.37, "isotope": "17O", "quadrupole_coupling_size_MHz": 1.37, "highest_NQR_line_MHz": 0.4}, "O4": {"Vzz_1e21_V_per_m2": 3.74, "asymmetry": 0.2, "isotope": "17O", "quadrupole_coupling_size_MHz": 2.31, "highest_NQR_line_MHz": 0.689}, "O5": {"Vzz_1e21_V_per_m2": 3.99, "asymmetry": 0.32, "isotope": "17O", "quadrupole_coupling_size_MHz": 2.47, "highest_NQR_line_MHz": 0.726}, "O6": {"Vzz_1e21_V_per_m2": 2.65, "asymmetry": 0.37, "isotope": "17O", "quadrupole_coupling_size_MHz": 1.64, "highest_NQR_line_MHz": 0.48}}}, "ground_state": {"method": "r²SCAN+U", "program": "dft", "energy_above_hull_meV_per_atom": 62, "magnetic_order": "ferrimagnetic", "kind_of_order_is_decided_in_this_method": false}, "notes_on_the_results": {"notes": ["In 10²¹ V/m², Vzz comes out as +27.2 (asymmetry 0.44) at Pa, −20.2 (asymmetry 0.94) at Np1, −21.4 (asymmetry 0.60) at Np2 and +22.3 (asymmetry 0.98) at Np3. That isn't given as a value, since the f shell may be partly filled, and this calculation can't be relied on for which of its orbitals are filled.", "Where the asymmetry is near 1, Vzz's sign and axis say little.", "The remaining notes are on the crystal's structure and ground state.", "The crystal's relaxation moved far from the starting structure.", "The crystal's relaxation began in space group R-3m with 18 atoms in the primitive cell, and didn't keep that symmetry.", "The magnetic order is undecided, since the lowest states are too close to rank with confidence.", "The electrons with a U may settle in several states, and this is the lowest that a search found in this cell."]}, "run_times": {"this_property": ["r²SCAN+U single point with electric field gradients (18 atoms, 144 k-points, spin-polarised): 2.0 min on 16 vCPUs (Intel Xeon)."]}}